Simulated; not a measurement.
{"formula": "Ca2Pd3Bi", "space_group": "R-3m", "property": "plasma frequency and Fermi velocity", "method": {"name": "r²SCAN", "program": "The DFT code and BoltzTraP2 26.3.1", "known_error": "In our tests on 28 metals, its plasma frequencies missed the measured ones by 13% in the median and were mostly too high, most of all in the magnets Fe and FeSn, at 1.7 and 2.6 times the measured."}, "notes": ["BoltzTraP2 interpolated the bands from 489 irreducible k-points. The sums over the Fermi surface are at 300 K, without spin–orbit coupling. The plasma frequency is Drude's, unscreened. All electrons are taken to have one mean free path λ, which isn't calculated. Correlations that make electrons heavier are left out."], "values": {"plasma_frequency_eV": 4.72, "rms_fermi_velocity_1e5_m_per_s": 7.03, "resistivity_times_mean_free_path_1e-16_ohm_m2": 16.6, "lowest_plasma_frequency_eV": 3.86, "highest_plasma_frequency_eV": 6.09, "resistivity_times_mean_free_path_along_best_axis_1e-16_ohm_m2": 11.0, "resistivity_times_mean_free_path_along_worst_axis_1e-16_ohm_m2": 22.4}, "structure": {"cell": {"a": 5.691, "c": 13.555}, "sites": [["Ca", "6c", 0, 0, 0.3774], ["Pd", "9d", 0.5, 0, 0.5], ["Bi", "3a", 0, 0, 0]], "relaxed_in": "r²SCAN", "starting_structure": "a calculated one from the Alexandria database"}, "ground_state": {"method": "r²SCAN", "program": "dft", "energy_above_hull_meV_per_atom": 85, "magnetic_order": "none"}, "notes_on_the_results": {"notes": ["The plasma frequency is 3.86 eV in the ab plane and 6.09 along c, with a root mean square of 4.72. On their own k-mesh, these sums have 0.36 states per eV and atom at the Fermi level.", "The resistivity times λ is 22.4 × 10⁻¹⁶ Ω m² in the ab plane and 11.0 along c, with a harmonic mean of 16.6."]}, "run_times": {"this_property": ["r²SCAN single point with band energies, 2 runs (6 atoms, 7×7×7 k-mesh): 17 s (bands at 77 k-points) and 28 s (bands at 189 k-points) on 4 vCPUs (Intel Xeon).", "r²SCAN single point with band energies, 3 runs (6 atoms, 7×7×7 k-mesh): from 12 s to 18 s (both of those: bands at 320 k-points) on 16 vCPUs (Intel Xeon), summing to 43 s.", "BoltzTraP2, band interpolation and Boltzmann transport, 3 runs (6 atoms): from 6 s (4 bands, 77 irreducible k-points) to 7 s (5 bands, 489 irreducible k-points) on 4 vCPUs (AMD EPYC), summing to 19 s.", "Together these used 16 vCPU-minutes."]}}